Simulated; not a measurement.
{"formula": "GaAl3P4", "space_group": "P-43m", "property": "relaxed structure and formation energy", "method": {"name": "r²SCAN", "program": "our DFT code", "known_error": "On compounds other than oxides and halides in our tests, it missed measured formation enthalpies by 0.06 eV per atom and volumes by 1.6% on average. Its competing phases and elements may have used one too. Put on one zero, their energies agreed within 0.13 meV per atom in nine of ten, but about one magnetic run in fifty ended in another state."}, "notes": ["A learned potential took the relaxation's first steps, and DFT finished it. No distortion of lower symmetry was looked for, except any that an order of spins or orbitals brings, so the crystal may be unstable against one.", "The hull is built from a list of measured and predicted phases of these elements, in the same method. Most of those were relaxed by a learned potential and then loosely by DFT, which in a few left the potential's cell as it was.", "Our list of phases has no other structure of this formula, so none was compared.", "The gap in r²SCAN is typically 20 to 30% too narrow, by our tests."], "values": {"formation_energy_eV_per_atom": -0.688, "energy_above_hull_meV_per_atom": 3, "cohesive_energy_eV_per_atom": 4.08, "band_gap_eV": 1.94, "gap_is_direct": true, "least_direct_gap_eV": 1.94, "density_g_per_cm3": 2.78, "volume_Å3_per_atom": 20.5, "magnetic_order": "none", "dimensions_of_bonding": 3, "is_polar": false, "nearest_neighbours_Å": {"Al–P": 2.37, "Ga–P": 2.37}, "neighbours": {"Ga": "4 P at 2.37 Å [GaP₄ tetrahedron]", "Al": "4 P at 2.37 Å [AlP₄ tetrahedron]", "P": "3 Al at 2.37 Å and 1 Ga at 2.37 Å"}, "shortest_distances_of_other_pairs_Å": {"Ga–Al": 3.87, "Al–Al": 3.87}, "lowest_mixture_of_other_formulas": [{"formula": "AlP", "space_group": "F-43m", "share_of_atoms": 0.75, "formation_energy_eV_per_atom": -0.746, "structure_is_from": "the Materials Project"}, {"formula": "GaP", "space_group": "F-43m", "share_of_atoms": 0.25, "formation_energy_eV_per_atom": -0.526, "structure_is_from": "the Materials Project"}], "energy_above_that_mixture_meV_per_atom": 3}, "structure": {"cell": {"a": 5.474}, "sites": [["Ga", "1a", 0, 0, 0], ["Al", "3c", 0, 0.5, 0.5], ["P", "4e", 0.2502, 0.2502, 0.2502]], "relaxed_in": "r²SCAN", "before_relaxation": {"source": "an ordered model of a disordered alloy, made by putting other elements into a structure from the Materials Project or the Crystallography Open Database and relaxing it with the learned potential PET-OMat", "space_group": "P-43m", "cell": {"a": 5.509}, "sites": [["Ga", "1a", 0, 0, 0], ["Al", "3c", 0, 0.5, 0.5], ["P", "4e", 0.2508, 0.2508, 0.2508]]}}, "repeats": [{"of": "relaxation and ground state", "report": ["VASP relaxed GaAl₃P₄ again in r²SCAN, from our DFT code's structure but with its own starting spins, with VASP's own PAW files and energies of the elements. Our DFT code's values are in brackets.", "It has space group P-43m, with a = 5.469 Å (5.474 Å), and no atom shifted by more than 0.002 Å within the cell.", "Formation energy: −0.686 eV per atom (−0.688).", "Volume: 20.45 Å³ per atom (20.50).", "Gap: 1.94 eV (1.94)."], "run_times": {"this_calculation": ["The learned potential PET-OMat, finite-difference Hessian to precondition DFT's relaxation (8 atoms): 11 s on 4 vCPUs (Intel Xeon)."]}}], "notes_on_the_results": {"notes": ["The formation energy is relative to α-Ga, fcc Al and black P (measured enthalpies start from red P or else from white P, which lies higher).", "No moments survive from a start with parallel spins.", "The band gap is direct, at Γ."]}, "run_times": {"relaxation_and_ground_state": ["The learned potential PET-MAD, first guess at the structure, which DFT may not use (8 atoms): 11 s on 4 vCPUs (AMD EPYC).", "Our DFT code, r²SCAN single point, 2 runs (8 atoms): 4 s (256 k-points) and 9 s (54 k-points, spin-polarised) on 4 vCPUs (Intel Xeon).", "Our DFT code, r²SCAN relaxation (8 atoms, 54 k-points, 4 steps): 5 s on 4 vCPUs (Intel Xeon Gold 6455B).", "Our DFT code, r²SCAN single point with band energies, 3 runs (8 atoms, 54 k-points): from 2 s (bands at 2 k-points) to 6 s (bands at 36 k-points) on 4 vCPUs (AMD EPYC 9R45), summing to 12 s.", "Together these used 2.7 vCPU-minutes."]}}